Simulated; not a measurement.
{"formula": "Zr3Zn2", "space_group": "P4_2/mnm", "property": "relaxed structure and formation energy", "method": {"name": "r²SCAN", "program": "dft", "known_error": "On alloys and other crystals with few anions or none in our tests, it missed measured formation enthalpies by 0.05 eV per atom and volumes by 1.5% on average. Its competing phases and elements may have used any of our builds. Put on one zero, their energies agreed within 0.13 meV per atom in nine of ten, but about one magnetic run in fifty ended in another state."}, "notes": ["A learned potential took the relaxation's first steps, and DFT finished it. No distortion of lower symmetry was looked for, except any that an order of spins or orbitals brings, so the crystal may be unstable against one.", "The hull is built from a list of measured and predicted phases of these elements, in the same method. Most of those were relaxed by a learned potential and then loosely by DFT, which in a few left the potential's cell as it was.", "In our tests the cohesive energies of 22 transition metals missed by 0.4 eV per atom on average, and a compound carries its elements' errors in proportion.", "The states at the Fermi level are averaged over about 0.1 eV.", "A label such as Zr1 counts that element's sites, in the structure's order.", "The formation energy is relative to ω-Zr (lower in r²SCAN than its usual form) and hcp Zn.", "The relaxed crystal is itself among the listed phases, one from the Materials Project."], "caution": "Some of these results are doubtful; see the notes after them.", "values": {"formation_energy_eV_per_atom": -0.227, "energy_above_hull_meV_per_atom": 31, "cohesive_energy_eV_per_atom": 4.23, "band_gap_eV": 0.0, "states_at_fermi_level_per_eV_per_atom": 0.99, "unenhanced_sommerfeld_coefficient_mJ_per_K2_per_mol_of_atoms": 2.33, "density_g_per_cm3": 6.85, "volume_Å3_per_atom": 19.6, "magnetic_order": "ferromagnetic", "kind_of_order_is_decided_in_this_method": false, "net_moment_μB_per_formula_unit": 1.65, "dimensions_of_bonding": 3, "is_polar": false, "nearest_neighbours_Å": {"Zn–Zn": 2.59, "Zr–Zn": 2.8}, "neighbours": {"Zr1": "4 Zn at 3.03 Å and 10 Zr (4 at 3.21, 4 at 3.36 and 2 at 3.42 Å)", "Zr2": "6 Zn (2 at 2.80 and 4 at 2.93 Å) and 9 Zr at 3.18 to 3.53 Å", "Zr3": "6 Zn (2 at 2.80 and 4 at 2.88 Å) and 8 Zr (4 at 3.21, 2 at 3.48 and 2 at 3.53 Å)", "Zn": "2 Zn at 2.59 and 2.66 Å and 8 Zr at 2.80 to 3.03 Å"}, "lowest_mixture_of_other_formulas": [{"formula": "ZrZn", "space_group": "Pm-3m", "share_of_atoms": 0.8, "formation_energy_eV_per_atom": -0.322, "structure_is_from": "the Materials Project"}, {"formula": "Zr", "share_of_atoms": 0.2}], "energy_above_that_mixture_meV_per_atom": 31}, "measured": ["Measured: density 6.6 g/cm³ (single crystal).", "Measured: density 6.62 g/cm³ (single crystal, X-ray density)."], "structure": {"cell": {"a": 7.567, "c": 6.846}, "sites": [["Zr", "4d", 0, 0.5, 0.25], ["Zr", "4f", 0.1484, 0.1484, 0], ["Zr", "4g", 0.2946, 0.7054, 0], ["Zn", "8j", 0.379, 0.379, 0.1946]], "relaxed_in": "r²SCAN", "before_relaxation": {"source": "a calculated one from the Materials Project", "space_group": "P4_2/mnm", "cell": {"a": 7.57, "c": 6.851}, "sites": [["Zr", "4d", 0, 0.5, 0.25], ["Zr", "4f", 0.1481, 0.1481, 0], ["Zr", "4g", 0.2954, 0.7046, 0], ["Zn", "8j", 0.3783, 0.3783, 0.1953]]}}, "notes_on_the_results": {"notes": ["Another structure of this formula, one from Alexandria in space group P4/mmm, lies 17 meV per atom below the crystal. That structure has a formation energy of −0.244 eV per atom and 19.4 Å³ per atom, and is listed with 10 atoms in its primitive cell. On its own mesh of k-points, that structure's gap is zero in r²SCAN.", "The magnetic order is undecided, since the lowest states are too close to rank with confidence. DFT often gives a metal weak moments that the real one lacks, so this one's may not be real."]}, "run_times": {"relaxation_and_ground_state": ["r²SCAN single point, 24 runs: from 16 s (20 atoms, 5×5×5 k-mesh, light settings) to 5.3 min (40 atoms, 128 k-points, spin-polarised) on 4 vCPUs, summing to 48 min.", "r²SCAN single point, 2 runs (40 atoms, spin-polarised): 2.0 min (75 k-points, light settings) and 2.0 min (128 k-points) on 16 vCPUs.", "r²SCAN single point (20 atoms, 5×5×5 k-mesh, spin-polarised, light settings): 4 s on one H100 GPU.", "r²SCAN relaxation (20 atoms, 96 k-points, spin-polarised, 5 steps): 82 s on 4 vCPUs (Intel Xeon 6975P-C).", "r²SCAN relaxation (40 atoms, 75 k-points, spin-polarised, 4 steps): 4.4 min on 16 vCPUs (AMD EPYC).", "r²SCAN relaxation (40 atoms, 54 k-points, spin-polarised, 8 steps): 10 s on one H100 GPU.", "r²SCAN single point (20 atoms, 5×5×5 k-mesh, spin-polarised, light settings): 5.8 min on 16 vCPUs (AMD EPYC).", "r²SCAN single point (20 atoms, 5×5×5 k-mesh, spin-polarised, light settings): 31 s on one H100 GPU.", "r²SCAN single point, 4 runs (20 atoms, 5×5×5 k-mesh, spin-polarised, light settings): 9.7 to 34 min each on 4 vCPUs (Intel Xeon), summing to 88 min.", "r²SCAN single point with band energies (20 atoms, 256 k-points, bands at 77 k-points, spin-polarised): 3.6 min on 4 vCPUs (Intel Xeon 6975P-C).", "Together these used 13 vCPU-hours and 45 s of an H100."]}}